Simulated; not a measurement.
{"series": "A film of a wurtzite-type crystal (0001), 8 cation planes thick, at the polar bulk's lattice, between Pt(111) electrodes, with 1/3 O added for each outermost cation at the top face", "what_changes": "the film", "about": "These values are gathered from the members' own records, and the series may have further members that aren't given here. A pair of members is compared in the methods that have both. The methods disagree on it if two put it in opposite orders, each by more than any stated margin, and it's otherwise too close to tell if one is within that margin. Signs are counted likewise. A percentage is null where the mean size is within the margin. Agreement between methods doesn't show that they're right.", "quantities": [{"quantity": "the electron barrier at the top electrode, with the polarisation pointing towards it, with HSE06's band edges, in eV", "methods_and_checks": ["Each is a shorted, periodic stack at 0 K, relaxed in r²SCAN+rVV10 in VASP from one domain, with interfaces that the learned potential PET-MAD proposed. The other methods are single points on that structure. The electrodes are strained onto the film, by amounts and in cells that can differ between members. An alloy is one ordered arrangement. A stack with an electrode of pure Fe, Co or Ni has collinear spin, and any other has no spin, even if it's magnetic. A barrier is the distance from the Fermi level to the film's band edge, extrapolated to its outermost cations along the straight line of the electrostatic potential at its middle's atoms, whose slope is the field. In a polar (001) fluorite that line is fitted with a tail from each face, which falls to 31% a plane, so its field is the one that the middle would have without the faces' distortions. The values with HSE06's edges are r²SCAN+rVV10's, moved by HSE06's shift of the edge in the film's bulk, so for one bulk their changes are r²SCAN+rVV10's own. These ideal interfaces miss our marks against measured ones, which are rough, oxidised and full of defects. Our 52 barriers with HSE06's edges are a mean of 0.6 eV (28%) off, counting three that we couldn't calculate as wholly wrong, and their changes between electrodes 0.47 eV (94%), with 71% of signs right. In GaN the Fermi level always came out too near the valence band, by up to 1.2 eV. In our own tests, HSE06 in the whole stack differed from its edges alone by a mean of 0.15 eV, and by up to 0.7 (25%). An electrode twice as thick moved two stacks' barriers by up to 0.07 eV (3%), and Quantum ESPRESSO matched VASP's PBEsol barriers to a mean of 0.01 eV (under 1%). Faces of nearly the same energy can have very different barriers, and the search can miss a lower one. Between HfO₂, Hf₀.₅Zr₀.₅O₂ and ZrO₂ on one electrode, beyond the usual shift between those films, 30% of the barriers differed by over 0.25 eV (14% of their mean), and the worst by 2.5 eV, which can reverse the change on switching. So such a difference may come from the face that was found, and not from the film or electrode."], "members": [{"member": "AlN", "note": "Its cell has 25 Å², with an electrode strained by up to 3%. It has doubts on a distorted electrode and the k-mesh. ", "HSE06's edges on r²SCAN+rVV10's line-up": 2.23}, {"member": "Al₀.₆₇Sc₀.₃₃N", "note": "Its cell has 28 Å², with an electrode strained by up to 2%. ", "HSE06's edges on r²SCAN+rVV10's line-up": 1.27}]}, {"quantity": "the electron barrier at the top electrode, with the polarisation pointing towards it, in eV", "methods_and_checks": ["Each is a shorted, periodic stack at 0 K, relaxed in r²SCAN+rVV10 in VASP from one domain, with interfaces that the learned potential PET-MAD proposed. The other methods are single points on that structure. The electrodes are strained onto the film, by amounts and in cells that can differ between members. An alloy is one ordered arrangement. A stack with an electrode of pure Fe, Co or Ni has collinear spin, and any other has no spin, even if it's magnetic. A barrier is the distance from the Fermi level to the film's band edge, extrapolated to its outermost cations along the straight line of the electrostatic potential at its middle's atoms, whose slope is the field. In a polar (001) fluorite that line is fitted with a tail from each face, which falls to 31% a plane, so its field is the one that the middle would have without the faces' distortions. These ideal interfaces miss our marks against measured ones, which are rough, oxidised and full of defects. Our 52 barriers with HSE06's edges are a mean of 0.6 eV (28%) off, counting three that we couldn't calculate as wholly wrong, and their changes between electrodes 0.47 eV (94%), with 71% of signs right. In GaN the Fermi level always came out too near the valence band, by up to 1.2 eV. In our own tests, HSE06 in the whole stack differed from its edges alone by a mean of 0.15 eV, and by up to 0.7 (25%). An electrode twice as thick moved two stacks' barriers by up to 0.07 eV (3%), and Quantum ESPRESSO matched VASP's PBEsol barriers to a mean of 0.01 eV (under 1%). Faces of nearly the same energy can have very different barriers, and the search can miss a lower one. Between HfO₂, Hf₀.₅Zr₀.₅O₂ and ZrO₂ on one electrode, beyond the usual shift between those films, 30% of the barriers differed by over 0.25 eV (14% of their mean), and the worst by 2.5 eV, which can reverse the change on switching. So such a difference may come from the face that was found, and not from the film or electrode."], "members": [{"member": "AlN", "note": "Its cell has 25 Å², with an electrode strained by up to 3%. It has doubts on a distorted electrode and the k-mesh. ", "r²SCAN+rVV10": 2.14, "PBEsol": 1.75, "LDA": 1.83, "RPBE": 1.81, "TASK": 2.89}, {"member": "Al₀.₆₇Sc₀.₃₃N", "note": "Its cell has 28 Å², with an electrode strained by up to 2%. ", "r²SCAN+rVV10": 0.93, "PBEsol": 0.72, "LDA": 0.67, "RPBE": 0.8, "TASK": 1.3}], "agreement": {"margin": 0.05, "all methods": {"on_each_member's_sign": {"agree": 2, "disagree": 0}, "on_each_pair's_order": {"agree": 1, "disagree": 0}}, "PBEsol against r²SCAN+rVV10": {"on_each_member's_sign": {"agree": 2, "disagree": 0}, "on_each_pair's_order": {"agree": 1, "disagree": 0}, "mean_difference": -0.3, "mean_absolute_difference_as_percent_of_the_mean_size": 19.5, "mean_absolute_difference_in_changes_between_members_as_percent_of_their_mean_size": 14.9}, "LDA against r²SCAN+rVV10": {"on_each_member's_sign": {"agree": 2, "disagree": 0}, "on_each_pair's_order": {"agree": 1, "disagree": 0}, "mean_difference": -0.285, "mean_absolute_difference_as_percent_of_the_mean_size": 18.6, "mean_absolute_difference_in_changes_between_members_as_percent_of_their_mean_size": 4.1}, "RPBE against r²SCAN+rVV10": {"on_each_member's_sign": {"agree": 2, "disagree": 0}, "on_each_pair's_order": {"agree": 1, "disagree": 0}, "mean_difference": -0.23, "mean_absolute_difference_as_percent_of_the_mean_size": 15.0, "mean_absolute_difference_in_changes_between_members_as_percent_of_their_mean_size": 16.5}, "TASK against r²SCAN+rVV10": {"on_each_member's_sign": {"agree": 2, "disagree": 0}, "on_each_pair's_order": {"agree": 1, "disagree": 0}, "mean_difference": 0.56, "mean_absolute_difference_as_percent_of_the_mean_size": 36.5, "mean_absolute_difference_in_changes_between_members_as_percent_of_their_mean_size": 31.4}}}, {"quantity": "the electron barrier at the top electrode, with the polarisation pointing away from it, with HSE06's band edges, in eV", "methods_and_checks": ["Each is a shorted, periodic stack at 0 K, relaxed in r²SCAN+rVV10 in VASP from one domain, with interfaces that the learned potential PET-MAD proposed. The other methods are single points on that structure. The electrodes are strained onto the film, by amounts and in cells that can differ between members. An alloy is one ordered arrangement. A stack with an electrode of pure Fe, Co or Ni has collinear spin, and any other has no spin, even if it's magnetic. A barrier is the distance from the Fermi level to the film's band edge, extrapolated to its outermost cations along the straight line of the electrostatic potential at its middle's atoms, whose slope is the field. In a polar (001) fluorite that line is fitted with a tail from each face, which falls to 31% a plane, so its field is the one that the middle would have without the faces' distortions. The values with HSE06's edges are r²SCAN+rVV10's, moved by HSE06's shift of the edge in the film's bulk, so for one bulk their changes are r²SCAN+rVV10's own. These ideal interfaces miss our marks against measured ones, which are rough, oxidised and full of defects. Our 52 barriers with HSE06's edges are a mean of 0.6 eV (28%) off, counting three that we couldn't calculate as wholly wrong, and their changes between electrodes 0.47 eV (94%), with 71% of signs right. In GaN the Fermi level always came out too near the valence band, by up to 1.2 eV. In our own tests, HSE06 in the whole stack differed from its edges alone by a mean of 0.15 eV, and by up to 0.7 (25%). An electrode twice as thick moved two stacks' barriers by up to 0.07 eV (3%), and Quantum ESPRESSO matched VASP's PBEsol barriers to a mean of 0.01 eV (under 1%). Faces of nearly the same energy can have very different barriers, and the search can miss a lower one. Between HfO₂, Hf₀.₅Zr₀.₅O₂ and ZrO₂ on one electrode, beyond the usual shift between those films, 30% of the barriers differed by over 0.25 eV (14% of their mean), and the worst by 2.5 eV, which can reverse the change on switching. So such a difference may come from the face that was found, and not from the film or electrode."], "members": [{"member": "AlN", "note": "Its cell has 25 Å², with an electrode strained by up to 3%. It has doubts on a distorted electrode and the k-mesh. ", "HSE06's edges on r²SCAN+rVV10's line-up": 3.42}, {"member": "Al₀.₆₇Sc₀.₃₃N", "note": "Its cell has 28 Å², with an electrode strained by up to 2%. ", "HSE06's edges on r²SCAN+rVV10's line-up": 1.85}]}, {"quantity": "the electron barrier at the top electrode, with the polarisation pointing away from it, in eV", "methods_and_checks": ["Each is a shorted, periodic stack at 0 K, relaxed in r²SCAN+rVV10 in VASP from one domain, with interfaces that the learned potential PET-MAD proposed. The other methods are single points on that structure. The electrodes are strained onto the film, by amounts and in cells that can differ between members. An alloy is one ordered arrangement. A stack with an electrode of pure Fe, Co or Ni has collinear spin, and any other has no spin, even if it's magnetic. A barrier is the distance from the Fermi level to the film's band edge, extrapolated to its outermost cations along the straight line of the electrostatic potential at its middle's atoms, whose slope is the field. In a polar (001) fluorite that line is fitted with a tail from each face, which falls to 31% a plane, so its field is the one that the middle would have without the faces' distortions. These ideal interfaces miss our marks against measured ones, which are rough, oxidised and full of defects. Our 52 barriers with HSE06's edges are a mean of 0.6 eV (28%) off, counting three that we couldn't calculate as wholly wrong, and their changes between electrodes 0.47 eV (94%), with 71% of signs right. In GaN the Fermi level always came out too near the valence band, by up to 1.2 eV. In our own tests, HSE06 in the whole stack differed from its edges alone by a mean of 0.15 eV, and by up to 0.7 (25%). An electrode twice as thick moved two stacks' barriers by up to 0.07 eV (3%), and Quantum ESPRESSO matched VASP's PBEsol barriers to a mean of 0.01 eV (under 1%). Faces of nearly the same energy can have very different barriers, and the search can miss a lower one. Between HfO₂, Hf₀.₅Zr₀.₅O₂ and ZrO₂ on one electrode, beyond the usual shift between those films, 30% of the barriers differed by over 0.25 eV (14% of their mean), and the worst by 2.5 eV, which can reverse the change on switching. So such a difference may come from the face that was found, and not from the film or electrode."], "members": [{"member": "AlN", "note": "Its cell has 25 Å², with an electrode strained by up to 3%. It has doubts on a distorted electrode and the k-mesh. ", "r²SCAN+rVV10": 3.32, "PBEsol": 2.83, "LDA": 2.93, "RPBE": 2.89, "TASK": 4.23}, {"member": "Al₀.₆₇Sc₀.₃₃N", "note": "Its cell has 28 Å², with an electrode strained by up to 2%. ", "r²SCAN+rVV10": 1.51, "PBEsol": 1.26, "LDA": 1.22, "RPBE": 1.35, "TASK": 1.93}], "agreement": {"margin": 0.05, "all methods": {"on_each_member's_sign": {"agree": 2, "disagree": 0}, "on_each_pair's_order": {"agree": 1, "disagree": 0}}, "PBEsol against r²SCAN+rVV10": {"on_each_member's_sign": {"agree": 2, "disagree": 0}, "on_each_pair's_order": {"agree": 1, "disagree": 0}, "mean_difference": -0.37, "mean_absolute_difference_as_percent_of_the_mean_size": 15.3, "mean_absolute_difference_in_changes_between_members_as_percent_of_their_mean_size": 13.3}, "LDA against r²SCAN+rVV10": {"on_each_member's_sign": {"agree": 2, "disagree": 0}, "on_each_pair's_order": {"agree": 1, "disagree": 0}, "mean_difference": -0.34, "mean_absolute_difference_as_percent_of_the_mean_size": 14.1, "mean_absolute_difference_in_changes_between_members_as_percent_of_their_mean_size": 5.5}, "RPBE against r²SCAN+rVV10": {"on_each_member's_sign": {"agree": 2, "disagree": 0}, "on_each_pair's_order": {"agree": 1, "disagree": 0}, "mean_difference": -0.295, "mean_absolute_difference_as_percent_of_the_mean_size": 12.2, "mean_absolute_difference_in_changes_between_members_as_percent_of_their_mean_size": 14.9}, "TASK against r²SCAN+rVV10": {"on_each_member's_sign": {"agree": 2, "disagree": 0}, "on_each_pair's_order": {"agree": 1, "disagree": 0}, "mean_difference": 0.665, "mean_absolute_difference_as_percent_of_the_mean_size": 27.5, "mean_absolute_difference_in_changes_between_members_as_percent_of_their_mean_size": 27.1}}}, {"quantity": "the upward polarisation in the film's middle, as a share of the bulk's at the same strain, after relaxing from the upward state", "methods_and_checks": ["Each is a shorted, periodic stack at 0 K, relaxed in r²SCAN+rVV10 in VASP from one domain, with interfaces that the learned potential PET-MAD proposed. The other methods are single points on that structure. The electrodes are strained onto the film, by amounts and in cells that can differ between members. An alloy is one ordered arrangement. A stack with an electrode of pure Fe, Co or Ni has collinear spin, and any other has no spin, even if it's magnetic. The barriers' changes on switching also miss our mark. Eight are a mean of 0.7 eV (130%) from measured ones, which is worse than guessing no change. SrRuO₃'s screening length on BaTiO₃ is 2.1 and 3.4 times two measured ones. An electrode twice as thick moved two stacks' changes by 0.05 eV (14 and 10%). Faces of nearly the same energy can have very different barriers, and the search can miss a lower one. Between HfO₂, Hf₀.₅Zr₀.₅O₂ and ZrO₂ on one electrode, beyond the usual shift between those films, 30% of the barriers differed by over 0.25 eV (14% of their mean), and the worst by 2.5 eV, which can reverse the change on switching. So such a difference may come from the face that was found, and not from the film or electrode."], "members": [{"member": "AlN", "note": "Its cell has 25 Å², with an electrode strained by up to 3%. It has doubts on a distorted electrode and the k-mesh. ", "r²SCAN+rVV10": 0.97}, {"member": "Al₀.₆₇Sc₀.₃₃N", "note": "Its cell has 28 Å², with an electrode strained by up to 2%. ", "r²SCAN+rVV10": 0.95}]}, {"quantity": "the downward polarisation in the film's middle, as a share of the bulk's at the same strain, after relaxing from the downward state", "methods_and_checks": ["Each is a shorted, periodic stack at 0 K, relaxed in r²SCAN+rVV10 in VASP from one domain, with interfaces that the learned potential PET-MAD proposed. The other methods are single points on that structure. The electrodes are strained onto the film, by amounts and in cells that can differ between members. An alloy is one ordered arrangement. A stack with an electrode of pure Fe, Co or Ni has collinear spin, and any other has no spin, even if it's magnetic. The barriers' changes on switching also miss our mark. Eight are a mean of 0.7 eV (130%) from measured ones, which is worse than guessing no change. SrRuO₃'s screening length on BaTiO₃ is 2.1 and 3.4 times two measured ones. An electrode twice as thick moved two stacks' changes by 0.05 eV (14 and 10%). Faces of nearly the same energy can have very different barriers, and the search can miss a lower one. Between HfO₂, Hf₀.₅Zr₀.₅O₂ and ZrO₂ on one electrode, beyond the usual shift between those films, 30% of the barriers differed by over 0.25 eV (14% of their mean), and the worst by 2.5 eV, which can reverse the change on switching. So such a difference may come from the face that was found, and not from the film or electrode."], "members": [{"member": "AlN", "note": "Its cell has 25 Å², with an electrode strained by up to 3%. It has doubts on a distorted electrode and the k-mesh. ", "r²SCAN+rVV10": 1.0}, {"member": "Al₀.₆₇Sc₀.₃₃N", "note": "Its cell has 28 Å², with an electrode strained by up to 2%. ", "r²SCAN+rVV10": 1.04}]}, {"quantity": "the top electrode's electron barrier with the polarisation pointing away from it, less that with it pointing towards it, in eV", "methods_and_checks": ["Each is a shorted, periodic stack at 0 K, relaxed in r²SCAN+rVV10 in VASP from one domain, with interfaces that the learned potential PET-MAD proposed. The other methods are single points on that structure. The electrodes are strained onto the film, by amounts and in cells that can differ between members. An alloy is one ordered arrangement. A stack with an electrode of pure Fe, Co or Ni has collinear spin, and any other has no spin, even if it's magnetic. A barrier is the distance from the Fermi level to the film's band edge, extrapolated to its outermost cations along the straight line of the electrostatic potential at its middle's atoms, whose slope is the field. In a polar (001) fluorite that line is fitted with a tail from each face, which falls to 31% a plane, so its field is the one that the middle would have without the faces' distortions. A cubic electrode on a perovskite starts from one registry in both polarities, and otherwise each polarity has its own lowest interfaces. A change in their bonding can outweigh the imperfect screening, and reverse the sign. The barriers' changes on switching also miss our mark. Eight are a mean of 0.7 eV (130%) from measured ones, which is worse than guessing no change. SrRuO₃'s screening length on BaTiO₃ is 2.1 and 3.4 times two measured ones. An electrode twice as thick moved two stacks' changes by 0.05 eV (14 and 10%). Faces of nearly the same energy can have very different barriers, and the search can miss a lower one. Between HfO₂, Hf₀.₅Zr₀.₅O₂ and ZrO₂ on one electrode, beyond the usual shift between those films, 30% of the barriers differed by over 0.25 eV (14% of their mean), and the worst by 2.5 eV, which can reverse the change on switching. So such a difference may come from the face that was found, and not from the film or electrode."], "members": [{"member": "AlN", "note": "Its cell has 25 Å², with an electrode strained by up to 3%. It has doubts on a distorted electrode and the k-mesh. ", "r²SCAN+rVV10": 1.18, "PBEsol": 1.08, "LDA": 1.1, "RPBE": 1.08, "TASK": 1.35}, {"member": "Al₀.₆₇Sc₀.₃₃N", "note": "Its cell has 28 Å², with an electrode strained by up to 2%. ", "r²SCAN+rVV10": 0.58, "PBEsol": 0.54, "LDA": 0.55, "RPBE": 0.55, "TASK": 0.63}], "agreement": {"margin": 0.05, "all methods": {"on_each_member's_sign": {"agree": 2, "disagree": 0}, "on_each_pair's_order": {"agree": 1, "disagree": 0}}, "PBEsol against r²SCAN+rVV10": {"on_each_member's_sign": {"agree": 2, "disagree": 0}, "on_each_pair's_order": {"agree": 1, "disagree": 0}, "mean_difference": -0.07, "mean_absolute_difference_as_percent_of_the_mean_size": 8.0, "mean_absolute_difference_in_changes_between_members_as_percent_of_their_mean_size": 10.0}, "LDA against r²SCAN+rVV10": {"on_each_member's_sign": {"agree": 2, "disagree": 0}, "on_each_pair's_order": {"agree": 1, "disagree": 0}, "mean_difference": -0.055, "mean_absolute_difference_as_percent_of_the_mean_size": 6.2, "mean_absolute_difference_in_changes_between_members_as_percent_of_their_mean_size": 8.3}, "RPBE against r²SCAN+rVV10": {"on_each_member's_sign": {"agree": 2, "disagree": 0}, "on_each_pair's_order": {"agree": 1, "disagree": 0}, "mean_difference": -0.065, "mean_absolute_difference_as_percent_of_the_mean_size": 7.4, "mean_absolute_difference_in_changes_between_members_as_percent_of_their_mean_size": 11.7}, "TASK against r²SCAN+rVV10": {"on_each_member's_sign": {"agree": 2, "disagree": 0}, "on_each_pair's_order": {"agree": 1, "disagree": 0}, "mean_difference": 0.11, "mean_absolute_difference_as_percent_of_the_mean_size": 12.5, "mean_absolute_difference_in_changes_between_members_as_percent_of_their_mean_size": 20.0}}}, {"quantity": "the top electrode's effective screening length, in Å", "methods_and_checks": ["Each is a shorted, periodic stack at 0 K, relaxed in r²SCAN+rVV10 in VASP from one domain, with interfaces that the learned potential PET-MAD proposed. The other methods are single points on that structure. The electrodes are strained onto the film, by amounts and in cells that can differ between members. An alloy is one ordered arrangement. A stack with an electrode of pure Fe, Co or Ni has collinear spin, and any other has no spin, even if it's magnetic. A barrier is the distance from the Fermi level to the film's band edge, extrapolated to its outermost cations along the straight line of the electrostatic potential at its middle's atoms, whose slope is the field. In a polar (001) fluorite that line is fitted with a tail from each face, which falls to 31% a plane, so its field is the one that the middle would have without the faces' distortions. The effective screening length is ε₀ times the barrier's change on switching, over the displacement field's. A cubic electrode on a perovskite starts from one registry in both polarities, and otherwise each polarity has its own lowest interfaces. A change in their bonding can outweigh the imperfect screening, and reverse the sign. The barriers' changes on switching also miss our mark. Eight are a mean of 0.7 eV (130%) from measured ones, which is worse than guessing no change. SrRuO₃'s screening length on BaTiO₃ is 2.1 and 3.4 times two measured ones. An electrode twice as thick moved two stacks' changes by 0.05 eV (14 and 10%). Faces of nearly the same energy can have very different barriers, and the search can miss a lower one. Between HfO₂, Hf₀.₅Zr₀.₅O₂ and ZrO₂ on one electrode, beyond the usual shift between those films, 30% of the barriers differed by over 0.25 eV (14% of their mean), and the worst by 2.5 eV, which can reverse the change on switching. So such a difference may come from the face that was found, and not from the film or electrode."], "members": [{"member": "AlN", "note": "Its cell has 25 Å², with an electrode strained by up to 3%. It has doubts on a distorted electrode and the k-mesh. ", "r²SCAN+rVV10": 0.04}, {"member": "Al₀.₆₇Sc₀.₃₃N", "note": "Its cell has 28 Å², with an electrode strained by up to 2%. ", "r²SCAN+rVV10": 0.024}]}, {"quantity": "the built-in voltage, as the top's electron barrier less the bottom's at no displacement field, in V", "methods_and_checks": ["Each is a shorted, periodic stack at 0 K, relaxed in r²SCAN+rVV10 in VASP from one domain, with interfaces that the learned potential PET-MAD proposed. The other methods are single points on that structure. The electrodes are strained onto the film, by amounts and in cells that can differ between members. An alloy is one ordered arrangement. A stack with an electrode of pure Fe, Co or Ni has collinear spin, and any other has no spin, even if it's magnetic. A barrier is the distance from the Fermi level to the film's band edge, extrapolated to its outermost cations along the straight line of the electrostatic potential at its middle's atoms, whose slope is the field. In a polar (001) fluorite that line is fitted with a tail from each face, which falls to 31% a plane, so its field is the one that the middle would have without the faces' distortions. The four built-in voltages that we checked against measurements were a mean of 1.3 V (about 190%) off, and two had the wrong sign. Faces of nearly the same energy can have very different barriers, and the search can miss a lower one. Between HfO₂, Hf₀.₅Zr₀.₅O₂ and ZrO₂ on one electrode, beyond the usual shift between those films, 30% of the barriers differed by over 0.25 eV (14% of their mean), and the worst by 2.5 eV, which can reverse the change on switching. So such a difference may come from the face that was found, and not from the film or electrode."], "members": [{"member": "AlN", "note": "Its cell has 25 Å², with an electrode strained by up to 3%. It has doubts on a distorted electrode and the k-mesh. ", "r²SCAN+rVV10": -0.74, "PBEsol": -0.68, "LDA": -0.69, "RPBE": -0.68, "TASK": -0.83}, {"member": "Al₀.₆₇Sc₀.₃₃N", "note": "Its cell has 28 Å², with an electrode strained by up to 2%. ", "r²SCAN+rVV10": -0.72, "PBEsol": -0.64, "LDA": -0.64, "RPBE": -0.65, "TASK": -0.82}], "agreement": {"margin": 0.05, "all methods": {"on_each_member's_sign": {"agree": 2, "disagree": 0}, "on_each_pair's_order": {"agree": 0, "disagree": 0, "too_close_to_tell": 1}}, "PBEsol against r²SCAN+rVV10": {"on_each_member's_sign": {"agree": 2, "disagree": 0}, "on_each_pair's_order": {"agree": 0, "disagree": 0, "too_close_to_tell": 1}, "mean_difference": 0.07, "mean_absolute_difference_as_percent_of_the_mean_size": 9.6, "mean_absolute_difference_in_changes_between_members_as_percent_of_their_mean_size": null}, "LDA against r²SCAN+rVV10": {"on_each_member's_sign": {"agree": 2, "disagree": 0}, "on_each_pair's_order": {"agree": 0, "disagree": 0, "too_close_to_tell": 1}, "mean_difference": 0.065, "mean_absolute_difference_as_percent_of_the_mean_size": 8.9, "mean_absolute_difference_in_changes_between_members_as_percent_of_their_mean_size": null}, "RPBE against r²SCAN+rVV10": {"on_each_member's_sign": {"agree": 2, "disagree": 0}, "on_each_pair's_order": {"agree": 0, "disagree": 0, "too_close_to_tell": 1}, "mean_difference": 0.065, "mean_absolute_difference_as_percent_of_the_mean_size": 8.9, "mean_absolute_difference_in_changes_between_members_as_percent_of_their_mean_size": null}, "TASK against r²SCAN+rVV10": {"on_each_member's_sign": {"agree": 2, "disagree": 0}, "on_each_pair's_order": {"agree": 0, "disagree": 0, "too_close_to_tell": 1}, "mean_difference": -0.095, "mean_absolute_difference_as_percent_of_the_mean_size": 13.0, "mean_absolute_difference_in_changes_between_members_as_percent_of_their_mean_size": null}}}, {"quantity": "the energy polarised upwards less downwards, in J/m²", "methods_and_checks": ["Each is a shorted, periodic stack at 0 K, relaxed in r²SCAN+rVV10 in VASP from one domain, with interfaces that the learned potential PET-MAD proposed. The other methods are single points on that structure. The electrodes are strained onto the film, by amounts and in cells that can differ between members. An alloy is one ordered arrangement. A stack with an electrode of pure Fe, Co or Ni has collinear spin, and any other has no spin, even if it's magnetic. These energies have no measured values to be checked against. Faces of nearly the same energy can have very different barriers, and the search can miss a lower one. Between HfO₂, Hf₀.₅Zr₀.₅O₂ and ZrO₂ on one electrode, beyond the usual shift between those films, 30% of the barriers differed by over 0.25 eV (14% of their mean), and the worst by 2.5 eV, which can reverse the change on switching. So such a difference may come from the face that was found, and not from the film or electrode."]}, {"quantity": "the energy of the change, with the film polarised upwards, in eV for each atom or OH added, removed or replaced, against the gases' molecules", "methods_and_checks": ["Each is a shorted, periodic stack at 0 K, relaxed in r²SCAN+rVV10 in VASP from one domain, with interfaces that the learned potential PET-MAD proposed. The other methods are single points on that structure. The electrodes are strained onto the film, by amounts and in cells that can differ between members. An alloy is one ordered arrangement. A stack with an electrode of pure Fe, Co or Ni has collinear spin, and any other has no spin, even if it's magnetic. These energies have no measured values to be checked against. Faces of nearly the same energy can have very different barriers, and the search can miss a lower one. Between HfO₂, Hf₀.₅Zr₀.₅O₂ and ZrO₂ on one electrode, beyond the usual shift between those films, 30% of the barriers differed by over 0.25 eV (14% of their mean), and the worst by 2.5 eV, which can reverse the change on switching. So such a difference may come from the face that was found, and not from the film or electrode."], "members": [{"member": "AlN", "note": "Its cell has 25 Å², with an electrode strained by up to 3%. It has doubts on a distorted electrode and the k-mesh. ", "r²SCAN+rVV10": -1.69, "PBEsol": -1.56, "LDA": -2.0, "RPBE": -1.08}, {"member": "Al₀.₆₇Sc₀.₃₃N", "note": "Its cell has 28 Å², with an electrode strained by up to 2%. ", "r²SCAN+rVV10": -3.11, "PBEsol": -2.94, "LDA": -3.47, "RPBE": -2.17}], "agreement": {"margin": 0.05, "all methods": {"on_each_member's_sign": {"agree": 2, "disagree": 0}, "on_each_pair's_order": {"agree": 1, "disagree": 0}}, "PBEsol against r²SCAN+rVV10": {"on_each_member's_sign": {"agree": 2, "disagree": 0}, "on_each_pair's_order": {"agree": 1, "disagree": 0}, "mean_difference": 0.15, "mean_absolute_difference_as_percent_of_the_mean_size": 6.2, "mean_absolute_difference_in_changes_between_members_as_percent_of_their_mean_size": 2.8}, "LDA against r²SCAN+rVV10": {"on_each_member's_sign": {"agree": 2, "disagree": 0}, "on_each_pair's_order": {"agree": 1, "disagree": 0}, "mean_difference": -0.335, "mean_absolute_difference_as_percent_of_the_mean_size": 14.0, "mean_absolute_difference_in_changes_between_members_as_percent_of_their_mean_size": 3.5}, "RPBE against r²SCAN+rVV10": {"on_each_member's_sign": {"agree": 2, "disagree": 0}, "on_each_pair's_order": {"agree": 1, "disagree": 0}, "mean_difference": 0.775, "mean_absolute_difference_as_percent_of_the_mean_size": 32.3, "mean_absolute_difference_in_changes_between_members_as_percent_of_their_mean_size": 23.2}}}, {"quantity": "the energy of the change, with the film polarised downwards, in eV for each atom or OH added, removed or replaced, against the gases' molecules", "methods_and_checks": ["Each is a shorted, periodic stack at 0 K, relaxed in r²SCAN+rVV10 in VASP from one domain, with interfaces that the learned potential PET-MAD proposed. The other methods are single points on that structure. The electrodes are strained onto the film, by amounts and in cells that can differ between members. An alloy is one ordered arrangement. A stack with an electrode of pure Fe, Co or Ni has collinear spin, and any other has no spin, even if it's magnetic. These energies have no measured values to be checked against. Faces of nearly the same energy can have very different barriers, and the search can miss a lower one. Between HfO₂, Hf₀.₅Zr₀.₅O₂ and ZrO₂ on one electrode, beyond the usual shift between those films, 30% of the barriers differed by over 0.25 eV (14% of their mean), and the worst by 2.5 eV, which can reverse the change on switching. So such a difference may come from the face that was found, and not from the film or electrode."], "members": [{"member": "AlN", "note": "Its cell has 25 Å², with an electrode strained by up to 3%. It has doubts on a distorted electrode and the k-mesh. ", "r²SCAN+rVV10": -2.6, "PBEsol": -2.24, "LDA": -2.57, "RPBE": -2.31}, {"member": "Al₀.₆₇Sc₀.₃₃N", "note": "Its cell has 28 Å², with an electrode strained by up to 2%. ", "r²SCAN+rVV10": -2.96, "PBEsol": -3.01, "LDA": -3.43, "RPBE": -2.49}], "agreement": {"margin": 0.05, "all methods": {"on_each_member's_sign": {"agree": 2, "disagree": 0}, "on_each_pair's_order": {"agree": 1, "disagree": 0}}, "PBEsol against r²SCAN+rVV10": {"on_each_member's_sign": {"agree": 2, "disagree": 0}, "on_each_pair's_order": {"agree": 1, "disagree": 0}, "mean_difference": 0.155, "mean_absolute_difference_as_percent_of_the_mean_size": 7.4, "mean_absolute_difference_in_changes_between_members_as_percent_of_their_mean_size": 113.9}, "LDA against r²SCAN+rVV10": {"on_each_member's_sign": {"agree": 2, "disagree": 0}, "on_each_pair's_order": {"agree": 1, "disagree": 0}, "mean_difference": -0.22, "mean_absolute_difference_as_percent_of_the_mean_size": 9.0, "mean_absolute_difference_in_changes_between_members_as_percent_of_their_mean_size": 138.9}, "RPBE against r²SCAN+rVV10": {"on_each_member's_sign": {"agree": 2, "disagree": 0}, "on_each_pair's_order": {"agree": 1, "disagree": 0}, "mean_difference": 0.38, "mean_absolute_difference_as_percent_of_the_mean_size": 13.7, "mean_absolute_difference_in_changes_between_members_as_percent_of_their_mean_size": 50.0}}}]}